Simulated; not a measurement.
{"formula": "NaCeO2", "space_group": "I4_1/amd", "property": "refractive index and optical absorption", "method": {"name": "r²SCAN+U by independent particles, moved to HSE06's gap, without excitons, local fields, phonons or spin–orbit coupling", "program": "dft", "known_error": "We have no test on magnets, and in our tests on 54 other crystals with direct gaps over 1.2 eV, it missed the refractive index measured below the gap by 3% on average."}, "notes": ["Spin–orbit coupling, which is left out, splits a partly filled f shell, and may change the gap and this spectrum markedly.", "The onsets share the error of HSE06's gap. We have no test on such magnets, and in our tests on 44 magnetic insulators of 3d metals HSE06 missed the measured gap by 0.7 eV on average.", "The remaining notes are on the crystal's structure and ground state.", "In our tests on UO₂, CeO₂ and CeF₃, the gap in r²SCAN+U was about 1 to 3 eV too narrow (against the measured gaps in Chen and Kaltsoyannis, J. Phys. Chem. C 126, 11426, 2022; Lukens et al., Chemical Science, 2023; and Itoh et al., Journal of Luminescence, 2009).", "r²SCAN+U can choose the wrong magnetic order, or give one to a crystal that really has none."], "caution": "Some of these results are doubtful; see the notes after them.", "values": {"refractive_index_at_long_wavelengths": 1.87, "electronic_permittivity": 3.48, "refractive_index_at_589_nm": 1.91, "refractive_index_at_589_nm_by_polarisation": {"across c": 1.89, "along c": 1.94}, "birefringence_at_long_wavelengths": 0.037, "birefringence_at_589_nm": 0.041, "abbe_number": null, "onset_of_direct_absorption_at_1_per_μm_eV": 3.15, "onset_above_band_gap_eV": 0.59, "onset_of_direct_absorption_at_10_per_μm_eV": 6.31, "direct_absorption_at_589_nm_per_μm": 0, "efficiency_of_an_ideal_solar_cell_0.5_μm_thick_by_direct_absorption_percent": 2.3}, "structure": {"origin_choice": 2, "cell": {"a": 4.776, "c": 11.037}, "sites": [["Na", "4a", 0, 0.75, 0.125], ["Ce", "4b", 0, 0.25, 0.375], ["O", "8e", 0, 0.25, 0.1555]], "relaxed_in": "r²SCAN+U (U = 1 eV on Ce)", "starting_structure": "a calculated one from the Materials Project"}, "ground_state": {"method": "r²SCAN+U", "program": "dft", "energy_above_hull_meV_per_atom": 0, "magnetic_order": "antiferromagnetic"}, "notes_on_the_results": {"notes": ["Every transition is moved up by 1.37 eV, which makes the least direct gap 2.57 eV, as in HSE06. That is also its band gap, to within 0.02 eV.", "The transition across r²SCAN+U's least direct gap, at Γ, is forbidden or nearly so: its Kane energy 2|p|²/m is under 0.01 eV. No transition at that point up to 3.0 eV higher has a mean Kane energy of 1 eV.", "Direct absorption that is under 1 per μm, but can still matter in a thick piece, begins at the least direct gap of 2.57 eV.", "The polarisations' onsets lie close together: their spread, from where one reaches 1 per μm to where all do, is 0.08 eV.", "Up to 10 eV, the mean ε₂, smoothed by 0.1 eV, has peaks of 0.54 at 4.0 eV and 5.8 at 7.6 eV.", "The mean index rises by 0.0342 from 656 to 486 nm, for an Abbe number of 26.6, which doesn't count, since the crystal absorbs at or near those wavelengths.", "Sunlight (AM1.5G) offers 5.5 mA/cm² above the band gap of 2.56 eV, of which a film 500 nm thick on a mirror, with no reflection at its front, absorbs 1.1. With only the radiative loss of a perfect absorber with that gap, a film's efficiency would be 2.3%. That is as uncertain as the absorption near the edge.", "The shift exceeds the gap that it corrects, so the strength of the absorption near the edge is uncertain. Where that absorption is strong, the index is uncertain too, even at long wavelengths. In a magnet one shift for all transitions is crude, and those within an ion's own shell, which colour many such crystals, are missing. r²SCAN+U misplaces the f levels of Ce, so the transitions from or to them are unreliable.", "The remaining notes are on the crystal's structure and ground state.", "Learned potentials relaxed some other structures of this formula and put them higher, and DFT didn't calculate them, so one may still be lower."]}, "run_times": {"this_property": ["HSE06 single point with band energies (8 atoms, 75 k-points, bands at 4 k-points, spin-polarised): 1.7 min on 16 vCPUs (Intel Xeon).", "r²SCAN+U single point with independent-particle optics, 2 runs (8 atoms, 288 k-points, spin-polarised): 90 s (1 k-point for the optics, 36 empty bands) and 13 min (51 empty bands, k·p interpolation between the k-points) on 4 vCPUs (Intel Xeon).", "Together these used 86 vCPU-minutes."]}}